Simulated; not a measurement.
{"formula": "Ba4Pt3Zn", "space_group": "Pmm2", "property": "electric field gradients and quadrupole couplings", "method": {"name": "r²SCAN", "program": "dft", "known_error": "These runs use's own PAW data, which differ from the ground state's."}, "notes": ["The gradients are for atoms at rest. Vzz is the tensor's principal value of largest size. A coupling is the size of eQVzz/h, for the isotope's tabulated quadrupole moment Q (Stone, IAEA, INDC(NDS)-0833, 2021). A site's number counts its element's sites in the structure's order.", "Spin–orbit coupling is left out, which can move the gradients at and beside Pt. In our tests it moved some heavy elements' by next to nothing, and Bi's in Bi₂Se₃ by over half."], "caution": "Some of these results are doubtful; see the notes after them.", "structure": {"cell": {"a": 4.482, "b": 4.607, "c": 12.033}, "sites": [["Ba", "1a", 0, 0, 0], ["Ba", "1b", 0, 0.5, 0.2983], ["Ba", "1c", 0.5, 0, 0.5129], ["Ba", "1d", 0.5, 0.5, 0.7709], ["Pt", "1a", 0, 0, 0.7224], ["Pt", "1b", 0, 0.5, 0.5656], ["Pt", "1c", 0.5, 0, 0.1964], ["Zn", "1d", 0.5, 0.5, 0.0963]], "relaxed_in": "r²SCAN", "starting_structure": "a calculated one from the Alexandria database"}, "values": {"sites": {"Ba1": {"Vzz_1e21_V_per_m2": 5.17, "asymmetry": 0.86, "isotope": "137Ba", "quadrupole_coupling_size_MHz": 29.5, "highest_NQR_line_MHz": 16.5}, "Ba2": {"Vzz_1e21_V_per_m2": 3.95, "asymmetry": 0.39, "isotope": "137Ba", "quadrupole_coupling_size_MHz": 22.5, "highest_NQR_line_MHz": 11.5}, "Ba3": {"Vzz_1e21_V_per_m2": -8.01, "asymmetry": 0.87, "isotope": "137Ba", "quadrupole_coupling_size_MHz": 45.7, "highest_NQR_line_MHz": 25.6}, "Ba4": {"Vzz_1e21_V_per_m2": -8.59, "asymmetry": 0.97, "isotope": "137Ba", "quadrupole_coupling_size_MHz": 49.0, "highest_NQR_line_MHz": 28.1}, "Pt1": {"Vzz_1e21_V_per_m2": 16.8, "asymmetry": 0.19, "Vzz_axis": "along a"}, "Pt2": {"Vzz_1e21_V_per_m2": 16.5, "asymmetry": 0.39, "Vzz_axis": "along a"}, "Pt3": {"Vzz_1e21_V_per_m2": -19.0, "asymmetry": 0.82, "Vzz_axis": "along b"}, "Zn": {"Vzz_1e21_V_per_m2": 6.95, "asymmetry": 0.5, "isotope": "67Zn", "quadrupole_coupling_size_MHz": 20.5, "highest_NQR_line_MHz": 5.89}}}, "ground_state": {"method": "r²SCAN", "program": "dft", "energy_above_hull_meV_per_atom": 54, "magnetic_order": "none"}, "notes_on_the_results": {"notes": ["By Löwdin's projections in the DFT code, Pt1's d orbitals hold 9.21 electrons, and dxy + dx²−y² − (dxz + dyz)/2 − dz² is −0.01, with z along the axis of Vzz; Pt2's d orbitals hold 9.20 electrons, and dxy + dx²−y² − (dxz + dyz)/2 − dz² is −0.01, with z along the axis of Vzz; Pt3's d orbitals hold 9.27 electrons, and dxy + dx²−y² − (dxz + dyz)/2 − dz² is +0.03, with z along the axis of Vzz. These counts move charge from anions to cations, so they compare only between sites with like neighbours, and to about 0.03 electron. A positive imbalance makes Vzz more positive, but uneven p orbitals, which aren't counted, often outweigh it.", "The gradient at Pt1, Pt2 and Pt3 is what is left of large parts that cancel.", "At Ba1, Ba2, Ba3, Ba4 and Zn, a coarser mesh of k-points may change the gradient by up to a quarter, or by 0.04 × 10²¹ V/m² where it is small.", "We haven't compared a gradient at Pt1, Pt2 and Pt3 with measurement, so the known error doesn't cover it.", "Where the asymmetry is near 1, Vzz's sign and axis say little."]}, "run_times": {"this_property": ["r²SCAN single point with electric field gradients (8 atoms, 1,560 k-points): 6.4 min on 4 vCPUs (Intel Xeon).", "r²SCAN single point with electric field gradients on a coarser k-mesh as a check (8 atoms, 792 k-points): 2.3 min on 4 vCPUs (Intel Xeon).", "r²SCAN single point (8 atoms, 336 k-points): 53 s on 4 vCPUs (AMD EPYC).", "Together these used 38 vCPU-minutes."]}}